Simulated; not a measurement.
{"step": "Al(N(CH3)2)(Cp)* → Al(N(CH3)2)* + (Cp)*", "abbreviations": {"Cp": "cyclopentadienyl, C5H5"}, "face": "CoAl(110)", "about": "Part of a network of reactions for the thermal atomic layer deposition of CoAl on itself. The slab was cut from the crystal at rev-vdW-DF2's lattice (a = 2.839 Å), and is 6.2 Å thick, with its lowest 50% of atoms held and Al and Co outermost. It's the face that NiAl and RhAl have lowest in rev-vdW-DF2, and its surface energy is 5% above that of CoAl's own lowest, (210), at the middle of the film's range of chemical potentials. In rev-vdW-DF2's tests of this slab with Cl, CO and an adatom, a finer k-mesh than the energies' moved an energy of adsorption by up to 0.02 eV (0.8%), a wider cell (where the site was the same) by 0.006 eV (0.3%), and more held layers by 0.04 eV (1.9%), where the percentages are of those energies' mean size. The clean slab has no moment in rev-vdW-DF2, but r²SCAN+rVV10 has a magnetic state that is 41 meV an atom lower, which isn't used.", "method": "Plane-wave PAW DFT in our DFT code. rev-vdW-DF2 made the structures and vibrations, from starts that learned potentials proposed, and r²SCAN+rVV10, optB88-vdW and RPBE are single points on those structures. optB88-vdW is close kin to rev-vdW-DF2, so their agreement shows little, and RPBE has no dispersion, so it binds large fragments too weakly. A star marks what is adsorbed. Each fragment is alone in its cell on a clean face, where a film that grows is crowded and rough. Energies are electronic, with no zero-point energy unless they say so. The slab is Al32Co32, with its lowest 32 atoms held, in a cell of 0.91 nm² by 25 Å, with a dipole correction. Its k-mesh is 2×2 shifted for structures and 3×3 shifted for energies, which are extrapolated from a Gaussian smearing of 0.2 eV. Each energy had a search for lower electronic states. rev-vdW-DF2's also tested for a magnet, and the other methods have spin only where it found one. Wavenumbers are with the slab held still, so by the reduced mass the stretch of a bond to one of its atoms is too low, by up to about half where that atom is much the lighter. Reactants and products are each at their lowest found, and apart, from runs that aren't among those timed here. Atoms count as bonded within 1.22 times the sum of their covalent radii plus 0.1 Å, and hollows of different stacking aren't told apart.", "search": "The learned potential PET-MAD began 32 scans, and refined the lowest, which it also tried at 24 other places. Another learned potential climbed from 32 copies of the lowest tops. DFT tried 3 of the lowest paths, and a lower one may exist. Moves between sites and conformers are taken to be faster than the step. One calculator jumped between all these structures, which is the likely cause of any warning on its trajectory's energy.", "known_errors": ["Against 15 barriers of small molecules on Ru, Rh, Ir and NiAl, derived from measurements (three are those of functionals that match molecular beams, one of them RPBE), the mean absolute error was 0.41 eV (46% of the mean size) in rev-vdW-DF2, 0.50 (55%) in r²SCAN+rVV10, 0.35 (39%) in optB88-vdW and 0.16 (18%) in RPBE. On average rev-vdW-DF2 put the 7 from the gas 0.56 eV (77%) too low, the 5 splittings on the surface 0.29 eV (31%) too low and the 3 recombinations 0.28 eV (22%) too high. In rev-vdW-DF2, 29 differences between them of over 0.2 eV (0.87 on average) were 58% off, and 86% had the right sign. So rev-vdW-DF2 missed our pass mark (0.2 eV and 25%, with differences under 50% off and 85% right in sign). RPBE met it. Trends between faces are barely tested. No measured case had a halogen, a precursor or a large ligand, or was on Mo or a silicide.", "In all 26 whole reactions that were checked against tabulated enthalpies (of metal halides, carbonyls and RuO₄), all four methods put the way from the gaseous precursor to the film too far uphill, by a mean 1.6 to 1.9 eV a molecule (47% to 57% of the mean size). Their spread doesn't show this error, and how it's shared among the steps is unknown.", "A random 162 steps were searched again on PET-MAD alone, about three times as hard and from another seed. In rev-vdW-DF2 its top was over 0.1 eV lower (about 14% of a typical barrier) in 24, and that much higher in 11. Only 10 of the lower ones were converged saddles that lead to the products, and those were at most 0.5 eV lower.", "As a test of the program alone, VASP made r²SCAN+rVV10 single points on the same structures for 1099 steps of smaller fragments without spin. Its barriers differed from our DFT code's by a mean 0.004 eV (0.6% of their mean size), and by at most 0.03."], "outcome": "The top is a saddle that was converged on DFT's forces, with a negative curvature along its mode. DFT relaxations from its two sides gave the structures before and after it. Those could stop at 0.05 eV/Å, so either may be a shelf and no true minimum.", "top_above_the_reactants_eV": {"rev-vdW-DF2": 0.41, "r²SCAN+rVV10": 0.55, "optB88-vdW": 0.35, "RPBE": 0.28, "range": "0.27 eV, 68% of their mean size (0.20 eV without RPBE)"}, "reaction_energy_eV": {"rev-vdW-DF2": 0.06, "r²SCAN+rVV10": 0.12, "optB88-vdW": 0.05, "RPBE": -0.16, "range": "0.28 eV, of values near zero (0.07 eV without RPBE)", "signs": "differ, but only by RPBE's"}, "rates": {"about": "By transition-state theory, at kT/h over the highest in free energy of the top and the two sides, with no tunnelling, diffusion or count of equivalent paths. Where two fragments meet, a constant is per site, and is to be multiplied by both coverages. The adsorbate's atoms vibrate harmonically on a rigid slab, with imaginary modes and those under 50 cm⁻¹ raised to that, which understates the entropy of what is loosely bound.", "°C": [200, 300, 400], "forward": {"rev-vdW-DF2_zero_point_change_to_the_top_eV": -0.01, "rev-vdW-DF2_prefactor_over_the_top_at_300_°C_per_s": "3.2e+13", "log10_rate_constant_per_s": {"rev-vdW-DF2": [9.2, 10.0, 10.6], "r²SCAN+rVV10": [7.7, 8.8, 9.5], "optB88-vdW": [9.8, 10.5, 11.0], "RPBE": [10.7, 11.2, 11.6], "range": [3.0, 2.4, 2.1], "range_without_RPBE": [2.1, 1.7, 1.5]}}, "backward": {"rev-vdW-DF2_zero_point_change_to_the_top_eV": -0.01, "rev-vdW-DF2_prefactor_over_the_top_at_300_°C_per_s": "7.0e+12", "log10_rate_constant_per_s": {"rev-vdW-DF2": [9.2, 9.9, 10.3], "r²SCAN+rVV10": [8.4, 9.2, 9.8], "optB88-vdW": [9.7, 10.3, 10.7], "RPBE": [8.3, 9.1, 9.7], "range": [1.4, 1.2, 1.0], "range_without_RPBE": [1.3, 1.1, 0.9]}}}, "in_rev-vdW-DF2": {"apart": {"Al(N(CH3)2)(Cp)*": "Al to 2 Al and 2 Co; C to 1 Co (×2); C to 1 Al and 1 Co (×2); C to 1 Al", "Al(N(CH3)2)*": "Al to 2 Al and 2 Co", "(Cp)*": "C to 1 Al; C to 1 Co (×2); C to 1 Al and 1 Co (×2)"}, "along_the_path": {"before": {"eV_against_the_top_on_the_structures_mesh": -0.4, "parting_Al1–C19_Å": 2.18, "bonded": "Al to 2 Al and 2 Co; C to 1 Co (×2); C to 1 Al and 1 Co (×2); C to 1 Al"}, "top": {"eV_against_the_top_on_the_structures_mesh": 0.0, "parting_Al1–C19_Å": 2.82, "bonded": "Al to 2 Al and 2 Co; C to 1 Co (×2); C to 1 Al and 1 Co"}, "after": {"eV_against_the_top_on_the_structures_mesh": -0.19, "parting_Al1–C19_Å": 3.04, "bonded": "Al to 2 Al and 2 Co; C to 1 Co (×2); C to 1 Al and 1 Co"}}, "at_the_top": {"bonds_to_the_slab_Å": {"Al1–Co(s)": [2.35, 2.37], "Al1–Al(s)": [2.68, 2.72], "C13–Co(s)": [2.11], "C15–Co(s)": [2.13], "C15–Al(s)": [2.35], "C17–Co(s)": [2.13]}, "own_bonds_Å": {"Al1–N6": 1.8, "C2–N6": 1.45, "N6–C7": 1.45, "C11–C13": 1.44, "C13–C15": 1.49, "C15–C17": 1.45, "C11–C19": 1.41, "C17–C19": 1.46}, "bader_charge_e": 0.08, "bader_charges_e": {"Al1": 1.67, "C2": 0.35, "N6": -1.41, "C7": 0.35, "C11": -0.1, "C13": -0.18, "C15": -0.34, "C17": -0.14, "C19": -0.25}, "work_function_eV": {"clean": 5.0, "with_it": 4.1}, "d_band_centre_of_the_bonded_atoms_when_clean_eV": -0.72, "largest_move_of_a_slab_atom_Å": 0.19, "wavenumbers_cm-1": "133i 34 46 53 107 120 126 136 163 167 210 233 244 273 276 307 378 548 559 640 687 737 784 792 803 872 876 931 947 972 1012 1032 1033 1056 1074 1120 1161 1215 1242 1257 1287 1335 1371 1394 1418 1419 1427 1447 1466 2846 2855 2873 2885 2964 2972 2996 3043 3072 3083 3106", "structure_Å": "Al1 0.00 0.00 1.70; C2 0.10 1.40 4.19; H3 0.88 1.92 3.61; H4 0.56 1.01 5.12; H5 -0.66 2.15 4.48; N6 -0.49 0.34 3.39; C7 -1.56 -0.36 4.07; H8 -1.99 -1.15 3.43; H9 -1.21 -0.85 5.01; H10 -2.38 0.33 4.35; C11 2.11 -2.71 2.32; H12 1.19 -3.20 2.65; C13 3.30 -3.40 1.91; H14 3.53 -4.38 2.33; C15 4.36 -2.36 1.79; H16 5.36 -2.58 2.18; C17 3.75 -1.07 2.05; H18 4.31 -0.24 2.47; C19 2.37 -1.33 2.45; H20 1.79 -0.66 3.10; Al(s) 1.74 -1.20 -0.02; Al(s) -1.60 1.16 -0.12; Co(s) -0.73 -1.19 -0.19; Co(s) 0.90 1.12 -0.18; Co(s) 2.55 -3.53 -0.06; Al(s) 5.07 -3.55 -0.11; Co(s) 4.22 -1.25 -0.02"}}, "doubts": ["Some of these results are doubtful; see the notes after them."], "notes_on_the_results": {"doubts": ["Al(N(CH3)2)(Cp)* has a ring that lies on the slab, and holds its Al by only one carbon, so it's well on the way to splitting."]}, "run_times": ["a search for a fragment's poses with the learned potential PET-MAD (84 atoms): 1,397 s on 16 vCPUs (AMD EPYC).", "a search for a step's saddles with the learned potential PET-MAD (84 atoms): 916 s on 16 vCPUs (AMD EPYC).", "rev-vdW-DF2 search for a saddle and its ends in our DFT code, with the learned potential PET-MAD choosing the steps, 2 runs (84 atoms): 399 to 571 s each on 16 vCPUs (AMD EPYC).", "rev-vdW-DF2 relaxation of a slab in our DFT code (64 atoms): 17 s on 16 vCPUs (AMD EPYC).", "rev-vdW-DF2 single point on a slab in our DFT code, with a search for lower electronic states, 3 runs (64 to 84 atoms): 11 to 461 s each on 16 vCPUs (AMD EPYC).", "r²SCAN+rVV10 single point on a slab in our DFT code, with a search for lower electronic states, 2 runs (64 to 84 atoms): 66 to 129 s each on 16 vCPUs (AMD EPYC).", "optB88-vdW single point on a slab in our DFT code, with a search for lower electronic states, 2 runs (64 to 84 atoms): 23 to 56 s each on 16 vCPUs (AMD EPYC).", "RPBE single point on a slab in our DFT code, with a search for lower electronic states, 2 runs (64 to 84 atoms): 18 to 46 s each on 16 vCPUs (AMD EPYC).", "searches for saddles and their ends with a learned potential, and not DFT (84 atoms): 18 s on one shared H100.", "rev-vdW-DF2 force constants of an adsorbate by finite differences in our DFT code, 4 runs (84 atoms): 408 to 461 s each on 16 vCPUs (AMD EPYC, Intel Xeon)."]}